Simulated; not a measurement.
{"formula": "Ca2GaAlO5", "space_group": "Ima2", "property": "dielectric response", "method": {"name": "r²SCAN perturbation theory, at 0 K", "program": "dft", "known_error": "In our tests against measurements, in r²SCAN, electronic permittivities of main-group and closed-shell compounds were typically 4% too high (65 crystals), and static ones under 20 were 4% off (85, mostly measured at room temperature)."}, "notes": ["The indices and the reflectance, at normal incidence, hold well below the gap and above the vibrations, and the polarisability is by Clausius and Mossotti's relation. A single permittivity is a mean over directions, and the single index and the reflectance follow from the mean electronic permittivity. The principal indices are listed lowest first, and the birefringence is their spread.", "Tensors have x along a and y in the plane of a and b, and a Born tensor is that of the atom at its site's listed position, with a row for each direction of the field. An element's sites are numbered in the structure's order.", "The listed frequencies are harmonic, at Γ and transverse, with each degenerate set given once. Stability away from Γ wasn't calculated.", "The static permittivity is for a cell that keeps its shape, so it leaves out any part from a piezoelectric strain.", "The remaining notes are on the crystal's structure and ground state.", "The gap in r²SCAN is typically 20 to 30% too narrow, by our tests."], "structure": {"cell": {"a": 14.725, "b": 5.388, "c": 5.236}, "sites": [["Ca", "8c", 0.1056, 0.0222, 0], ["Ga", "4b", 0.25, 0.5685, 0.0443], ["Al", "4a", 0, 0, 0.4926], ["O", "4b", 0.25, 0.6117, 0.4026], ["O", "8c", 0.0095, 0.7475, 0.2435], ["O", "8c", 0.1375, 0.0549, 0.4733]], "relaxed_in": "r²SCAN", "starting_structure": "a calculated one from the Open Quantum Materials Database"}, "values": {"static_permittivity": 12.2, "electronic_permittivity": 3.42, "ionic_permittivity": 8.75, "refractive_index": 1.85, "principal_refractive_indices": [1.83, 1.834, 1.884], "birefringence": 0.054, "reflectance_below_the_gap": 0.089, "electronic_polarisability_Å3_per_formula_unit": 11.1, "static_permittivity_tensor": [[12.0, 0, 0], [0, 9.97, 0], [0, 0, 14.6]], "electronic_permittivity_tensor": [[3.55, 0, 0], [0, 3.35, 0], [0, 0, 3.36]], "born_charges_e": [{"site": "Ca", "mean": 2.39, "tensor": [[2.36, 0.05, -0.04], [-0.08, 2.46, 0.01], [-0.1, 0.04, 2.35]]}, {"site": "Ga", "mean": 2.67, "tensor": [[2.96, 0, 0], [0, 2.39, 0.08], [0, -0.21, 2.66]]}, {"site": "Al", "mean": 3.07, "tensor": [[3.24, 0.25, 0], [-0.1, 3.02, 0], [0, 0, 2.94]]}, {"site": "O1", "mean": -2.08, "tensor": [[-2.01, 0, 0], [0, -1.93, -0.37], [0, -0.38, -2.3]]}, {"site": "O2", "mean": -2.17, "tensor": [[-1.91, 0, 0], [0.01, -2.34, -0.19], [0.01, -0.2, -2.26]]}, {"site": "O3", "mean": -2.05, "tensor": [[-2.55, 0.23, -0.1], [0.35, -1.86, 0.06], [-0.12, 0.01, -1.75]]}], "infrared_active_frequencies_cm-1": [140, 159, 165, 171, 172, 198, 220, 225, 226, 237, 243, 245, 259, 269, 276, 306, 307, 323, 323, 323, 344, 357, 406, 410, 414, 433, 444, 444, 453, 474, 516, 554, 601, 605, 643, 675, 703, 705, 713], "permittivity_that_each_adds": [0.68, 0.01, 0.0, 0.21, 0.01, 0.01, 0.02, 0.28, 1.92, 0.22, 0.01, 0.32, 0.01, 0.47, 0.19, 0.55, 0.02, 0.32, 0.03, 0.03, 0.01, 0.3, 1.32, 0.12, 0.01, 0.07, 0.51, 0.47, 0.0, 0.08, 0.04, 0.02, 0.15, 0.07, 0.12, 0.05, 0.07, 0.01, 0.0], "other_optical_frequencies_cm-1": [184, 187, 202, 240, 284, 327, 350, 445, 550, 565, 622, 770], "highest_polar_longitudinal_frequency_cm-1": 763}, "ground_state": {"method": "r²SCAN", "program": "dft", "energy_above_hull_meV_per_atom": 0, "magnetic_order": "none"}, "notes_on_the_results": {"notes": ["Of the 8.75 that the ions add to the mean permittivity, 1.92 comes from the vibration at 226 cm⁻¹ (kinetic energy 60% O, 19% Ga and 14% Ca) and 1.32 from that at 406 cm⁻¹ (75% O). The lowest vibration that adds 0.1 or more is at 140 cm⁻¹ (41% Ga, 32% Ca and 23% O), and adds 0.68. The polar vibrations' mean frequency, weighted by what each adds and taken over inverse squares, is 257 cm⁻¹.", "The lowest optical vibration's kinetic energy is 41% Ga, 32% Ca and 23% O, and the highest one's 97% O."]}, "run_times": {"this_property": ["r²SCAN DFPT Γ-point phonons, permittivity and Born charges with their ground state (18 atoms, 72 k-points, further k-points of its own for the field's response): 40 s on 16 vCPUs (AMD EPYC)."]}}